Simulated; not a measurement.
{"formula": "SrSeO3", "space_group": "P2_1/c", "property": "point defect", "of": {"defect": "interstitial O"}, "method": {"name": "DD-RSH-CAM supercell at one k-point, with the atoms held where r²SCAN+rVV10 left them after a search in PBEsol, and corrected for its size", "program": "VASP 6.6.1, with our DFT code for the band gap and the permittivities, and pydefect 0.10.1 for the correction"}, "notes": ["Charges from 0 to −2 were calculated, in a supercell of 80 atoms whose images lie 11.4 Å apart. There, at one mean-value k-point, away from Γ, VASP relaxed nine defect structures with PBEsol, and then, with r²SCAN+rVV10, the best at each charge that the defect held. A relaxation stops, often at its first step in the second functional, once it is predicted to gain under 4 meV more in the first or 8 meV in the second, and that gain is counted. One that runs out of steps may have up to 50 meV left. The size correction (after Kumagai and Oba) uses a static permittivity of 9.1 to 16.7 by axis.", "VASP then ran DD-RSH-CAM on four of the defect's structures and on the perfect cell, with the atoms held. Those are the states that were stable in r²SCAN or might become so, and the hybrid hasn't tested any other charge. The valence-band top is the perfect cell's highest level, moved by r²SCAN's step from its k-point to the true top, and the gap of 7.6 eV is DD-RSH-CAM's by our DFT code. DD-RSH-CAM's share of exact exchange falls from 100% at short range to 30% at long range, which is the inverse of the crystal's electronic permittivity, and is half way between at 0.3 Å.", "Only its likeliest places were calculated, so a lower one may have been missed. Only the nearest neighbours are listed, so longer bonds may be left out.", "In our tests on nine oxides of Zn, Cd or main-group metals, DD-RSH-CAM's gap was always wider than the measured one, by 0.7 eV on average. So this gap may be too wide, and levels may lie nearer one edge or both than is given.", "The remaining notes are on the crystal's structure and ground state.", "The gap in r²SCAN+rVV10 is typically 20 to 30% too narrow, by our tests."], "caution": "Some of these results are doubtful; see the notes after them.", "structure": {"cell": {"a": 5.706, "b": 6.486, "c": 8.132, "beta": 95.38}, "sites": [["Sr", "4e", 0.1454, 0.215, 0.1746], ["Se", "4e", 0.3424, 0.6927, 0.0823], ["O", "4e", 0.0966, 0.6584, 0.5973], ["O", "4e", 0.3539, -0.0628, 0.7657], ["O", "4e", 0.2296, 0.5087, 0.9479]], "relaxed_in": "r²SCAN+rVV10", "starting_structure": "a calculated one from the Alexandria database"}, "values": {"host_band_gap_eV": 7.61, "stable_charges": [0, -2], "further_charges_may_be_stable": true, "transition_levels": [{"charges": "0/-2", "above_valence_band_eV": 4.89, "below_conduction_band_eV": 2.72}]}, "ground_state": {"method": "r²SCAN+rVV10", "program": "our DFT code", "energy_above_hull_meV_per_atom": 71, "magnetic_order": "none"}, "notes_on_the_results": {"notes": ["As the Fermi level rises through the gap, the defect's charge goes from 0 to −2. (0/−2) lies 4.89 eV above the valence-band top and 2.72 eV below the conduction-band bottom. It takes more than one electron at once (negative U), and there the charge −1 lies 0.51 eV higher. No positive state was found to be stable in the gap.", "Counting from the valence-band top, the study from r²SCAN+rVV10's energies, in HSE06's gap of 5.9 eV, has (0/−2) at 3.44 eV. That puts (0/−2) 2.45 eV below HSE06's conduction-band bottom.", "At a charge of −2, it has 1 Se at 1.70 Å and 1 Sr at 2.47 Å, and 2 O atoms have moved 0.9 Å away from it. At a charge of 0, it has 1 Se at 1.63 Å.", "At a charge of 0, DD-RSH-CAM leaves a force of 2.2 eV/Å, net of any in the perfect cell, on an atom, so that state might gain up to some tenths of an eV by relaxing.", "No run was made at a positive charge, since the search stops where PBEsol shows no level of the defect's own for more holes, so such a state isn't ruled out.", "The remaining notes are on the crystal's structure and ground state.", "The crystal's relaxation moved far from the starting structure.", "The crystal's strongest bonds, judged by their lengths, formed layers before its relaxation, and now form a three-dimensional network.", "The crystal lies 71 meV per atom above another structure of this formula, a measured one (COD 2213989) in space group P2_1/m."], "on_the_method": {"known_error": "This sort of defect wasn't checked systematically, but donors' levels deeper than 0.1 eV were 0.4 eV from measured ones on average, and anion vacancies' 0.2 eV."}}, "run_times": {"this_property": ["Our DFT code, r²SCAN DFPT permittivity and Born charges with their ground state (20 atoms, 36 k-points, further k-points of its own for the field's response): 15 s on 16 vCPUs (Intel Xeon).", "Our DFT code, RPA@r²SCAN dielectric matrix at one q-point with its ground state (20 atoms, 2 k-points, 1,250 empty bands, 150 eV screening cutoff): 36 s on 16 vCPUs (Intel Xeon).", "Our DFT code, DD-RSH-CAM single point (20 atoms, 24 k-points): 51 s on 16 vCPUs (Intel Xeon).", "Our DFT code, DD-RSH-CAM's screened stand-in single point with band energies (20 atoms, 24 k-points, bands at 1 k-point): 74 s on 16 vCPUs (Intel Xeon).", "Our DFT code, r²SCAN single point (20 atoms, 36 k-points): 25 s on 4 vCPUs (Intel Xeon).", "Our DFT code, r²SCAN single point (20 atoms, 126 k-points): 17 s on 16 vCPUs (Intel Xeon).", "Our DFT code, r²SCAN single point with band energies (20 atoms, 36 k-points, bands at 94 k-points): 16 s on 16 vCPUs (Intel Xeon).", "Our DFT code, r²SCAN single point with band energies, 2 runs (20 atoms): 23 s (60 k-points, bands at 4 k-points) and 28 s (36 k-points, bands at 10 k-points) on 4 vCPUs (Intel Xeon).", "Our DFT code, HSE06 single point (20 atoms, 24 k-points): 51 s on 16 vCPUs (Intel Xeon).", "Our DFT code, r²SCAN DFPT Γ-point phonons, permittivity and Born charges with their ground state (20 atoms, 36 k-points, further k-points of its own for the field's response): 45 s on 16 vCPUs (Intel Xeon).", "pydefect, finite-size charge corrections, 18 runs: 1 to 4 s each on 4 vCPUs (AMD EPYC), summing to 43 s.", "Its runs, timed or not, include those on the perfect crystal, and the semilocal search for the defect's structures."]}}